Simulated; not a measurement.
{"formula": "MgPd8Sb2", "space_group": "Immm", "property": "Mössbauer parameters", "of": {"nucleus": "121Sb"}, "method": {"name": "r²SCAN", "program": "dft", "known_error": "In our tests its isomer shifts missed 16 measured ones by 0.5 mm/s on average, and its quadrupole couplings missed 83 measured ones of various elements, three of them Sb's, by 10% in the median."}, "notes": ["The parameters are for atoms at rest. Velocities are for the γ ray of 37.13 keV. The coupling is eQVzz, for the ground level's tabulated quadrupole moment Q of −543 mb (Stone, IAEA, INDC(NDS)-0833, 2021).", "The isomer shift is against InSb, from the density at the nucleus by a straight line that is fitted to the measured shifts of 16 sites. In our tests that line put InSb itself at +0.47 mm/s, and not at zero. How well it ranks similar crystals hasn't been tested.", "Spin–orbit coupling is left out, which can move the gradients at and beside Sb. In our tests it moved some heavy elements' by next to nothing, and Bi's in Bi₂Se₃ by over half.", "Where the asymmetry is near 1, the signs and Vzz's axis say little."], "caution": "Some of these results are doubtful; see the notes after them.", "values": {"sites": {"Sb": {"isomer_shift_mm_per_s": 1.8, "quadrupole_coupling_mm_per_s": -1.4, "Vzz_1e21_V_per_m2": 3.2, "asymmetry": 0.9, "Vzz_axis": "along c"}}}, "structure": {"cell": {"a": 4.115, "b": 7.344, "c": 12.052}, "sites": [["Mg", "2a", 0, 0, 0], ["Pd", "4h", 0, 0.2097, 0.5], ["Pd", "4j", 0.5, 0, 0.1472], ["Pd", "8l", 0, 0.2675, 0.1625], ["Sb", "4i", 0, 0, 0.3189]], "relaxed_in": "r²SCAN", "starting_structure": "a calculated one from the Alexandria database"}, "ground_state": {"method": "r²SCAN", "program": "dft", "energy_above_hull_meV_per_atom": 8, "magnetic_order": "none"}, "notes_on_the_results": {"notes": ["At Sb, a coarser mesh of k-points changes the quadrupole coupling by 0.10 mm/s.", "By Löwdin's projections, Sb's valence shell holds 1.55 s and 3.31 p electrons, of which the p orbital along the axis of Vzz holds 1.09 electrons, and the two across it 1.11 each on average. These counts move charge from anions to cations, so they compare only between sites with like neighbours, and to about 0.03 electron. In our tests an imbalance of under 0.2 electron followed the gradient poorly. In a few test crystals an s electron was worth about −19 mm/s of shift, and a p electron +1."]}, "run_times": {"this_property": ["r²SCAN single point with electric field gradients (11 atoms, 1,080 k-points): 19 s on 16 vCPUs (AMD EPYC).", "r²SCAN single point with electric field gradients (11 atoms, 480 k-points): 26 s on 4 vCPUs (AMD EPYC).", "r²SCAN single point (11 atoms, 480 k-points): 43 s on 4 vCPUs (AMD EPYC).", "Together these used 9.7 vCPU-minutes."]}}